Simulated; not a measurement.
{"formula": "La3CuSnSe7", "space_group": "P6_3", "property": "surface energy and band edges", "of": {"face": "(0 0 0 1)", "terminations": ["half a plane of Se, with Se at 0.37 Å, Sn at 1.04 Å, 3 La at 1.55 Å and CuSe3 at 1.73 Å beneath it as cut", "half a plane of Se, with CuSe3 at 1.43 Å beneath it as cut"]}, "method": {"name": "r²SCAN+rVV10 on a slab", "program": "dft"}, "notes": ["The cut leaves half of one plane on each side, and a face that ends in a whole plane can have very different values.", "The cut breaks 10.6 La–Se (3.07 to 3.45 Å) and 2.5 Sn–Se (2.49 to 2.54 Å) bonds per nm², for the two new faces together.", "The slab's two sides differ, so its energy and stress are their means, and any pair of numbers is in the order of the terminations.", "The slab is bare and stoichiometric. A learned potential (PET-OMat) chose its cut and starting positions, from which r²SCAN+rVV10 relaxed it, with its middle held.", "The values leave out spin–orbit coupling.", "The remaining notes are on the crystal's structure and ground state.", "r²SCAN+rVV10 puts Cu's and Ag's filled d levels too high, so such a compound's gap is typically 0.6 to 1.1 eV too narrow, and can close."], "caution": "Some of these results are doubtful; see the notes after them.", "structure": {"cell": {"a": 10.719, "c": 6.313}, "sites": [["La", "6c", 0.1372, 0.3561, 0], ["Cu", "2a", 0, 0, 0.4624], ["Sn", "2b", "1/3", "2/3", 0.5805], ["Se", "2b", "1/3", "2/3", 0.1865], ["Se", "6c", 0.0858, 0.5702, 0.7452], ["Se", "6c", 0.099, 0.2532, 0.475]], "relaxed_in": "r²SCAN+rVV10", "starting_structure": "a calculated one from the Materials Project", "slab": {"atoms": 144, "thickness_A": 18.9, "surface_cell": {"a": 10.72, "b": 18.57, "gamma": 90.0}}}, "values": {"mean_surface_energy_J_per_m2": null, "ionisation_energy_eV": null, "electron_affinity_eV": null}, "ground_state": {"method": "r²SCAN+rVV10", "program": "dft", "energy_above_hull_meV_per_atom": 0, "magnetic_order": "none"}, "notes_on_the_results": {"notes": ["More than 3.5 Å below the face, neighbouring atoms move 0.5 Å against each other as the slab relaxes, so it may no longer be a piece of this crystal. So its figures are unreliable, and none is given as a value."], "on_the_method": {"known_error": "None applies, since it gives no value."}}, "run_times": {"this_property": ["The learned potential PET-OMat, first guess at the structure, which DFT may not use (24 atoms): 9 s on 4 vCPUs (AMD EPYC).", "The learned potential PET-OMat, screening and relaxations of candidate slabs, 4 runs (at most 128 atoms): from 1.7 min (1 face) to 11 min (14 faces) on 16 vCPUs, summing to 16 min.", "r²SCAN+rVV10 relaxation in a fixed cell, 11 runs (cell with vacuum): from 39 s (48 atoms, 4 k-points, 5 steps) to 13 min (144 atoms, 6 k-points, 8 steps) on 16 vCPUs (AMD EPYC), summing to 39 min.", "r²SCAN+rVV10 single point, 31 runs: from 20 s (48 atoms, 4 k-points, cell with vacuum) to 6.2 min (72 atoms, 30 k-points, cell with vacuum) on 16 vCPUs (AMD EPYC), summing to 68 min.", "r²SCAN+rVV10 single point, 3 runs (24 atoms): from 23 s (16 k-points) to 50 s (20 k-points) on 4 vCPUs (AMD EPYC), summing to 1.9 min.", "r²SCAN+rVV10 single point, 3 runs (144 atoms, 18 k-points, cell with vacuum): 6.4 to 16 min each on 32 vCPUs, summing to 35 min.", "r²SCAN+rVV10 single point with band energies, 4 runs (cell with vacuum): from 2.4 min (72 atoms, 8 k-points, bands at 14 k-points) to 14 min (144 atoms, 6 k-points, bands at 10 k-points) on 16 vCPUs (AMD EPYC), summing to 32 min.", "r²SCAN+rVV10 single point with band energies, 2 runs (24 atoms, bands at 1 k-point): 24 s (16 k-points) and 41 s (36 k-points) on 4 vCPUs (AMD EPYC).", "HSE06 single point with band energies (24 atoms, 36 k-points, bands at 3 k-points): 91 s on 32 vCPUs (AMD EPYC).", "HSE06 single point, 4 runs (cell with vacuum): from 2.1 min (48 atoms, 4 k-points) to 8.4 min (96 atoms, 2 k-points) on 16 vCPUs (AMD EPYC), summing to 16 min.", "Together these used 65 vCPU-hours.", "These runs were for 8 cuts of its faces together."]}}